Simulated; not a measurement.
{"formula": "ZnSe", "space_group": "F-43m", "property": "thermal expansion", "method": {"name": "the quasi-harmonic approximation to first order (Grüneisen's relation), by finite displacements in r²SCAN", "program": "The DFT code for the forces and stresses, with our own scripts for the phonons and their sums", "known_error": "In our test of r²SCAN on 31 insulators without moments, mostly simple and all bonded in three dimensions, the mean coefficient near 300 K was typically 9% from the measured one, and nine in ten were within 20%."}, "notes": ["The phonons are frozen waves at 6 special wavevectors, in supercells of up to 12 atoms, with the crystal pulled and pushed by up to 0.8%.", "The modes and the stiffness are kept as at 0 K, so above 300 K a real crystal's coefficient usually rises further than these do.", "The full quasi-harmonic approximation, which lets the crystal soften as it swells, tends to overshoot in insulators. Here it takes each frequency as a straight line in the strain, which raised its value by 1 to 8% in our test on seven cubic crystals.", "In our test, a finer set of wavevectors typically moved the Grüneisen parameter of a group of modes by under 0.1, but by up to 0.4, and its mean frequency by up to 6%.", "Left out are defects, melting and other changes of phase, and any anharmonicity beyond the modes' shift with strain.", "A mean coefficient is over the directions, and at one temperature unless a range is named. The bulk moduli are Reuss's bound. Those at 0 and 300 K are the static lattice's at those temperatures' volumes, so they have only the softening that comes from swelling. The modes are grouped by frequency, and their Grüneisen parameters are weighted by heat capacity. Those, the thermal pressures and any compliances are at the volume of 0 K with zero-point motion, and the mean coefficient is the thermal pressure over three times the modulus there.", "The remaining notes are on the crystal's structure and ground state.", "The gap in r²SCAN is typically 20 to 30% too narrow, by our tests."], "structure": {"cell": {"a": 5.666}, "sites": [["Zn", "4a", 0, 0, 0], ["Se", "4c", 0.25, 0.25, 0.25]], "relaxed_in": "r²SCAN", "starting_structure": "a measured one from the Crystallography Open Database"}, "values": {"mean_linear_expansion_at_300_K_1e-6_per_K": 7.9, "mean_linear_expansion_by_temperature_1e-6_per_K": {"100 K": 4.0, "200 K": 7.1, "300 K": 7.9, "400 K": 8.2, "500 K": 8.3, "700 K": 8.5, "1000 K": 8.5, "1300 K": 8.5}, "mean_linear_expansion_from_300_to_1000_K_1e-6_per_K": 8.4, "fully_quasi_harmonic_expansion_at_300_K_1e-6_per_K": 8.2, "mean_gruneisen_parameter_at_300_K": 0.88, "mean_frequency_by_third_of_the_modes_cm-1": {"lowest": 70, "middle": 175, "highest": 215}, "gruneisen_parameter_by_third_of_the_modes": {"lowest": -0.4, "middle": 1.4, "highest": 1.8}, "part_of_mean_expansion_by_third_of_the_modes_1e-6_per_K": {"lowest": -1.2, "middle": 4.0, "highest": 5.0}, "thermal_pressure_at_300_K_MPa_per_K": 1.5, "zero_point_swelling_percent_of_volume": 0.41, "volume_at_300_K_Å3_per_atom": 22.93, "density_at_300_K_g_per_cm3": 5.23, "static_bulk_modulus_GPa": 65, "bulk_modulus_at_0_K_GPa": 64, "bulk_modulus_at_300_K_GPa": 63, "heat_capacity_at_constant_pressure_at_300_K_J_per_K_mol_atoms": 23.8, "specific_heat_at_300_K_J_per_g_K": 0.33}, "measured": ["The measured bulk modulus is 62.4 GPa (quoted by Toher et al., arXiv:1611.05714, 2016).", "The measured heat capacity is 25 J/(K·mol of atoms), at 298 K (quoted by Naydenov and Pritula, arXiv:2312.01095, 2023).", "The measured linear thermal expansion is 7.8 × 10⁻⁶/K, at 300 K (quoted by Adachi, Properties of Semiconductor Alloys, 2009).", "Measured: Grüneisen parameter 0 (zincblende, low-temperature limit, from thermal expansion).", "Measured: Grüneisen parameter 0.75 (high-temperature value, thermal expansion).", "Measured: bulk modulus 62.5 GPa.", "Measured: bulk modulus 59 GPa (polycrystal, 298 K).", "Measured: density 5.266 g/cm³ (cubic, 300 K).", "Measured: density 5.262 g/cm³ (cubic, single crystal, 298 K).", "Measured: density 5.27 g/cm³ (zincblende).", "Measured: heat capacity 49 J/(mol K) (polycrystal, CVD).", "Measured: heat capacity 49 J/(mol K) (300 K).", "Measured: linear thermal expansion coefficient 7 10⁻⁶/K (298 K, approximate value).", "Measured: volume 22.76 Å³/atom (diffraction).", "Measured: volume 22.55 Å³/atom (diffraction)."], "ground_state": {"method": "r²SCAN", "program": "dft", "energy_above_hull_meV_per_atom": 0, "magnetic_order": "none"}, "notes_on_the_results": {"notes": ["The wavevectors were chosen by the learned potentials PET-OMAD and PET-MAD, which give 7.0 and 9.2 × 10⁻⁶/K for the mean coefficient, on structures that the potentials relaxed and DFT didn't. In our tests such a set typically missed a denser one's mean coefficient by 1%, and one time in ten by 4%.", "Modes with a negative Grüneisen parameter cancel 14% of what the rest adds to the mean coefficient.", "In DFT the crystal passes our test of stability at the wavevectors that give these numbers, near the volume that zero-point motion gives it. It is stable throughout the zone in the learned potentials PET-OMAD, PET-MAD and PET-OMat, on structures that the potentials relaxed and DFT didn't.", "A separate calculation of its harmonic spectrum, by frozen waves, found no imaginary mode at its own wavevectors."]}, "run_times": {"this_property": ["The learned potential PET-OMAD, relaxation, and quasi-harmonic phonons in supercells (2-atom unit cell): 25 s on 4 vCPUs (AMD EPYC).", "The learned potential PET-MAD, relaxation, and quasi-harmonic phonons in supercells (2-atom unit cell): 24 s on 4 vCPUs (AMD EPYC).", "The learned potential PET-OMat, relaxation, and quasi-harmonic phonons in supercells (2-atom unit cell): 18 s on 4 vCPUs (AMD EPYC).", "r²SCAN single point, 24 runs: from 2 s (2 atoms, 8×8×8 k-mesh) to 2.2 min (12 atoms, 96 k-points) on 4 vCPUs (Intel Xeon), summing to 18 min.", "r²SCAN single point, 20 runs (12 atoms): from 14 s to 73 s (both of those: 100 k-points) on 16 vCPUs (Intel Xeon), summing to 10 min.", "Together these used 4.0 vCPU-hours."]}}